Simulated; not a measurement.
{"title": "A matched pair for the selective deposition of Mo: Mo(NtBu)₂(NMe₂)₂, with AcOH as the inhibitor, on TiN(100) and on SiO₂", "precursor": "Mo(NtBu)₂(NMe₂)₂ [bis(tert-butylimido)bis(dimethylamido)molybdenum]", "inhibitor": "AcOH [acetic acid]", "co-reactant": "H₂ [hydrogen]", "series": ["Selective deposition: each precursor, after AcOH [acetic acid], on two surfaces. The first is bare TiN(100), and the second is amorphous SiO₂ with 4.1 OH per nm²", "Selective deposition: Mo(NtBu)₂(NMe₂)₂ [bis(tert-butylimido)bis(dimethylamido)molybdenum], after each inhibitor, on two surfaces. The first is bare TiN(100), and the second is amorphous SiO₂ with 4.1 OH per nm²"], "method": "Plane-wave PAW DFT, on periodic slabs. Learned potentials quenched any glass and proposed the poses and paths, and r²SCAN+rVV10 refined the lowest, so it gives the structures, bond lengths and charges. The other functionals' energies are single points on those structures, with hybrids only where the slab has a gap. A lower pose or path may exist, and only a few sorts of first reaction were searched. On a layer those were up to three sorts at what is left of the surface, and one attack on the inhibitor.", "known_errors": "Such calculations failed our test of whether they predict a measured selectivity. A kinetic rule, which we fixed beforehand, turned their energies into a call of growth on one surface, on the other, or with no selectivity. It was right for 22 of 50 published cases (44%), where always saying “no selectivity” is right for 25. Of the 25 selective cases it got 6 and had 3 backwards, and it called 9 of the other 25 selective. Where all the functionals agreed it was right for 19 of 38. On 24 further cases it got 11, as does that same guess. This tests the slabs, the energies and that rule together, and says nothing of any one energy's accuracy. The simpler comparisons of rates that are given here weren't tested themselves, and neither they nor the methods' agreement should be read as a forecast of whether or where a film grows. Each surface is one small, ideal patch, which is taken to stay as it is. A rate is that of the most reactive site that was found, however scarce, so a face with few such sites can seem as reactive as one with many. Steps, grain boundaries, dirt, later reactions, the precursor's decomposition in the gas and the growth of nuclei are left out, so a ratio of first steps' rates isn't a film's selectivity. This method's transition states missed our check against measurements: r²SCAN+rVV10 put 18 of 19, mostly of small molecules on silicon and metals, lower against the gas than experiments do, and was off by 0.38 eV on average (76% of their mean size, or 3.7 decades in a rate at 250 °C), and rev-vdW-DF2 by 0.30 eV (59%). A second check judged r²SCAN+rVV10's mean errors by pass marks that we fixed beforehand. Its measurements are mostly of small molecules, and its desorptions mostly of weakly bound ones, near 200 K. The 55 free-energy barriers to desorption from metals were 22% off, mostly too high, which passes, but is no better than guessing one value for all (rev-vdW-DF2 was 30% off, mostly too low, and misses). Without Au and Ag r²SCAN+rVV10's error is 32%, which would miss. The 31 on bare oxides and graphite were 18% off, which passes (rev-vdW-DF2 was 29% off, and misses). The 20 prefactors of desorption were 1.5 decades off, mostly too high, which only just passes, but is no better than guessing one value for all. The 16 free-energy barriers to a first reaction on metals were 26% off, mostly too low, which misses (rev-vdW-DF2 was 26% off, mostly too low, and misses). The 14 free-energy barriers to a layer's decomposition on metals were 51% off, mostly too high, which misses, and is no better than guessing one value for all (rev-vdW-DF2 was 50% off, and misses). The worst was four times too high, in a perfect layer that left its fragments no free site, and 3 more layers gave no value. The 10 chances that a precursor reacts at a collision were 4.2 decades off, too high in 8, which misses, and is no better than guessing one value for all (rev-vdW-DF2 was 4.0 decades off, too high in 8, and misses). About half of those references are our estimates from the dose that saturates a face, whereas the calculation is for its best site. The 12 chances that H₂ or CH₄ reacts at a collision with a metal were 1.6 decades off, too high in 12, which passes (rev-vdW-DF2 was 1.0 decades off, too high in 10, and passes). The 43 full layers' densities were 27% off, which misses. On metals the outcome was right for 42 of 43 molecules that react on heating, and 18 of 27 that leave whole, which misses. Another 5 of its slowest cases hadn't ended. No rate was checked for a precursor of Mo, Ru or Hf, on a native oxide, or for any precursor on a layer. The SiO₂ slab isn't in its lowest form. The values here count from the slab as it was prepared, unless they say otherwise.", "definitions": "Energies are electronic ones, in eV, with no zero-point term. A binding energy, a top and a reaction energy count from the surface and the molecule apart, and are negative where they lie lower. A reaction's top is its highest saddle, or what stands in for one, and its products may lie higher still. Its barrier is that top above the whole molecule's bound state, as it's given. No barrier was searched between that state and the gas or a path's start, so the desorption barrier is taken as the binding's size. A reaction's values are those of the site where its path was followed, and its product may lie lower at another. A table of the fastest reaction's rates takes each method's own fastest at each temperature. But on a layer each reaction's way in from the gas was followed too, and gives the top where it's the harder step. A layer's loss counts from the intact layer, with any co-reactant apart. It's that of one of the better-held molecules, so a weaker one may go sooner, and the last ones later. A method that has no value for it is given r²SCAN+rVV10's in the fates. Those and the uptakes are a freshly dosed layer's, before any co-reactant. A star marks what is bound to the surface, and ·H a molecule or ligand that has taken up a hydrogen.", "rates": {"about": "Rates are by transition-state theory, from each named method's energies on r²SCAN+rVV10's structures, with a value for each temperature. The spread is the range of the methods' logarithms. rev-vdW-DF2 and optB88-vdW are close kin, so their agreement shows little. Gases are ideal, with their translation, rigid rotation, symmetry number and spin. Calculated vibrations are r²SCAN+rVV10's harmonic ones, of the whole molecule and of the surface's light atoms that it engages. A small imaginary one counts as real, and any under 50 cm⁻¹ is raised to that. Estimated vibrations come from a rule of ours, which turns a gas's rigid motions into soft vibrations and is fitted to calculated ones, so their prefactors are only typical ones. On 919 calculated states, most of them outside that fit, it misses the free energy's thermal part by 12% on average (about 13-fold in a rate at 280 °C), and by far more with bulky ligands, so it's shifted to match a like calculated state where there is one. For a bulky precursor that is bonded or reacting on an insulator's layer, that shift instead comes from fits of ours to how tightly its structure is held, made on about 4,000 calculated states. With each face left out in turn, they miss those states' thermal part by 5% on average (about threefold in a rate at 250 °C). They're less sure in the most crowded states, and at a top that is no saddle. On a conductor's layer the same fits are used, and are less sure, since they were made on insulators. They're corrected there by half of their mean miss on the clean face, for that precursor or else for others. Every site is taken to cover 0.2 nm², to match the calculated one, to ignore its neighbours and to trap each molecule that strikes it while it's empty. Desorption follows from that by detailed balance. “At once” marks a constant over kT/h, about 10¹³ s⁻¹, where this theory fails and no spread is given. A reaction's rate is how fast an unreacted site is converted for good, if that were its only reaction. A product can fall back until its by-product leaves, or until a further step uses it up, which is assumed to take a second. Only the time that a site spends unreacted is counted, so a rate can exceed that step's. A reaction with no barrier, whose product lies below the bound molecule, is taken straight from the gas, with no wait as that molecule, so its rate is an upper limit. A layer's group that leaves as a molecule counts as lost only once it's in the gas. An H atom that splits off an arriving molecule on a metal is assumed not to return. The rate includes the wait for a molecule, so it can't exceed the collisions, and methods that all reach that limit may still differ on the barrier. Tunnelling, other conformers and a weakly bound molecule's free gliding are left out, so the spread isn't the whole error. These are single steps on an ideal face, and not rates of growth.", "celsius": [150, 250, 350], "pressures_Pa": {"precursor": 10, "inhibitor": 100, "co-reactant": 100}}, "surfaces": {"TiN(100)": {"is": "bare TiN(100)", "work_function_eV": {"r²SCAN+rVV10": 2.78}}, "SiO₂": {"is": "amorphous SiO₂ with 4.1 OH per nm²", "note": "This is one patch of 1.5 nm² of one glass, whose sites differ from each other and from other patches'. It has strained small rings, and hollows about 5 Å deep.", "slab's_band_edges_from_the_vacuum_eV": {"r²SCAN+rVV10": {"highest_filled": -8.15, "lowest_empty": -1.93}, "HSE06-D3(BJ)": {"highest_filled": -9.09, "lowest_empty": -1.75}}}}, "precursor_on_the_clean_surfaces": {"TiN(100)": {"cell": "1.78 nm², 160 atoms before the gas, 3×3 k-points and 510 eV", "whole_molecule": {"held_by": "4 bonds between its N and the face's Ti and 1 bond between its Mo and the face's N", "shortest_distances_Å": {"its N to the face's Ti": 1.93, "its Mo to the face's N": 2.06}, "its_most_stretched_bond": "Mo–N, by 16%", "bader_charge_of_the_bound_molecule_e": -1.49, "binding_energy_eV": {"r²SCAN+rVV10": -4.38, "rev-vdW-DF2": -3.51, "optB88-vdW": -3.94, "spread": "0.87 eV (20%)"}, "vibrations": "calculated", "desorption": {"log10_prefactor_per_second_at_250_C": 24.7, "log10_rate_constant_per_second": {"r²SCAN+rVV10": [-26.5, -16.7, -10.1], "rev-vdW-DF2": [-16.2, -8.3, -3.0], "optB88-vdW": [-21.3, -12.5, -6.5], "spread": [10.3, 8.4, 7.1]}}}, "fastest_reaction_by_r²SCAN+rVV10_at_250_C": {"equation": "Mo(NtBu)₂(NMe₂)₂ → Mo(NtBu)₂(NMe₂)* + NMe₂*", "doubts": ["Some of these results are doubtful; see the notes after them."], "sort": "scission of its Mo–NMe₂ bond", "lengths_at_its_top_Å": {"Mo–N, parting": 3.7}, "bader_charge_of_the_gas's_atoms_at_its_end_e": -1.53, "reaction_energy_eV": {"r²SCAN+rVV10": -4.17, "rev-vdW-DF2": -3.3, "optB88-vdW": -3.75, "spread": "0.87 eV (21%)"}, "vibrations": "calculated", "log10_prefactor_per_second_at_250_C": 13.6, "notes_on_the_results": {"doubts": ["By r²SCAN+rVV10 at 250 °C its product mostly falls back, so its rate rests on the assumed further step, and would be higher if that is quicker."]}}, "other_reactions": [{"equation": "Mo(NtBu)₂(NMe₂)₂ → C₁₂H₂₉MoN₄* + H*, by C–H scission, with the H going to the face's N", "doubts": ["Some of these results are doubtful; see the notes after them."], "r²SCAN+rVV10": {"reaction_energy_eV": -2.49}, "notes_on_the_results": {"doubts": ["At 250 °C its product mostly falls back.", "Its product is only a shoulder just past the saddle, and no settled form of it was found."]}}]}, "SiO₂": {"cell": "1.45 nm², 101 atoms before the gas, 1×1 k-points and 540 eV", "whole_molecule": {"held_by": "2 hydrogen bonds between its N and the face's H", "shortest_distances_Å": {"its N to the face's H": 1.77}, "bader_charge_of_the_bound_molecule_e": 0.15, "binding_energy_eV": {"r²SCAN+rVV10": -1.36, "rev-vdW-DF2": -1.24, "optB88-vdW": -1.6, "HSE06-D3(BJ)": -1.43, "ωB97M-V": -1.3, "spread": "0.36 eV (26%)"}, "vibrations": "calculated", "desorption": {"log10_prefactor_per_second_at_250_C": 21.2, "log10_rate_constant_per_second": {"r²SCAN+rVV10": [6.0, 8.9, 10.9], "rev-vdW-DF2": [7.5, 10.1, 11.9], "optB88-vdW": [3.1, 6.6, 8.9], "HSE06-D3(BJ)": [5.2, 8.3, 10.3], "ωB97M-V": [6.7, 9.5, 11.4], "spread": [4.4, 3.5, 3.0]}}}, "fastest_reaction_by_r²SCAN+rVV10_at_250_C": {"equation": "O–H* + Mo(NtBu)₂(NMe₂)₂ → O–Mo(NtBu)₂(NMe₂)* + HNMe₂", "doubts": ["Some of these results are doubtful; see the notes after them."], "sort": "exchange of its NMe₂ with the face's O–H", "reaction_energy_with_the_by_product_in_the_gas_eV": {"r²SCAN+rVV10": -1.48, "rev-vdW-DF2": -1.34, "optB88-vdW": -1.65, "HSE06-D3(BJ)": -1.62, "ωB97M-V": -1.53, "spread": "0.31 eV (21%)"}, "desorption_barrier_of_the_by_product_eV": {"r²SCAN+rVV10": 0.76, "rev-vdW-DF2": 0.64, "optB88-vdW": 0.73, "HSE06-D3(BJ)": 0.6, "ωB97M-V": 0.75, "spread": "0.16 eV (21%)"}, "vibrations": "calculated", "notes_on_the_results": {"doubts": ["No barrier was found on the path to its product, so its rate is an upper limit."]}}, "other_reactions": [{"equation": "O–H* + Mo(NtBu)₂(NMe₂)₂ → O–Mo(NtBu)(NHtBu)(NMe₂)₂*", "doubts": ["Some of these results are doubtful; see the notes after them."], "r²SCAN+rVV10": {"reaction_energy_eV": -1.75}, "notes_on_the_results": {"doubts": ["At 250 °C its product mostly falls back.", "Another proposed path, which might be lower, came to nothing in DFT."]}}]}}, "inhibitor_on_the_clean_surfaces": {"TiN(100)": {"doubts": ["Some of these results are doubtful; see the notes after them."], "whole_molecule": {"held_by": "1 bond between its O and the face's Ti and 1 hydrogen bond between its H and the face's N", "shortest_distances_Å": {"its O to the face's Ti": 2.17, "its H to the face's N": 1.56}, "its_most_stretched_bond": "O–H, by 9%", "bader_charge_of_the_bound_molecule_e": -0.11, "binding_energy_eV": {"r²SCAN+rVV10": -1.21, "rev-vdW-DF2": -1.04, "optB88-vdW": -1.12, "spread": "0.17 eV (14%)"}, "vibrations": "calculated", "desorption": {"log10_prefactor_per_second_at_250_C": 17.2, "log10_rate_constant_per_second": {"r²SCAN+rVV10": [3.3, 5.9, 7.7], "rev-vdW-DF2": [5.2, 7.5, 9.1], "optB88-vdW": [4.4, 6.8, 8.5], "spread": [1.9, 1.6, 1.4]}}}, "fastest_reaction_by_r²SCAN+rVV10_at_250_C": {"equation": "AcOH → OAc* + H*, by O–H scission, with the H going to the face's N", "sort": "scission of its O–H bond at the face's N", "lengths_at_its_top_Å": {"O–H, parting": 1.17, "H–N, forming": 1.35}, "bader_charge_of_the_gas's_atoms_at_its_end_e": -0.4, "reaction_energy_eV": {"r²SCAN+rVV10": -1.87, "rev-vdW-DF2": -1.57, "optB88-vdW": -1.7, "spread": "0.30 eV (16%)"}, "vibrations": "calculated"}, "notes_on_the_results": {"doubts": ["The program warned of the electronic state or energy of the bound molecule (density in vacuum)."]}}, "SiO₂": {"cell": "1.45 nm², 101 atoms before the gas, 1×1 k-points and 540 eV", "whole_molecule": {"held_by": "2 hydrogen bonds between its O and the face's H and 1 hydrogen bond between its H and the face's O", "shortest_distances_Å": {"its O to the face's H": 1.74, "its H to the face's O": 1.82}, "bader_charge_of_the_bound_molecule_e": 0.03, "binding_energy_eV": {"r²SCAN+rVV10": -1.1, "rev-vdW-DF2": -1.05, "optB88-vdW": -1.18, "HSE06-D3(BJ)": -1.12, "ωB97M-V": -1.06, "spread": "0.13 eV (12%)"}, "vibrations": "calculated", "desorption": {"log10_prefactor_per_second_at_250_C": 17.8, "log10_rate_constant_per_second": {"r²SCAN+rVV10": [5.9, 8.2, 9.7], "rev-vdW-DF2": [6.5, 8.7, 10.1], "optB88-vdW": [4.9, 7.4, 9.0], "HSE06-D3(BJ)": [5.7, 8.0, 9.6], "ωB97M-V": [6.4, 8.6, 10.0], "spread": [1.6, 1.3, 1.1]}}}, "fastest_reaction_by_r²SCAN+rVV10_at_250_C": {"equation": "OH* + AcOH → OAc* + H₂O", "sort": "condensation of its O–H with the face's O–H group", "lengths_at_its_top_Å": {"O–H, parting": 1.17, "Si–O, parting": 1.78, "H–O, forming": 1.22, "Si–O, forming": 1.84}, "reaction_energy_with_the_by_product_in_the_gas_eV": {"r²SCAN+rVV10": 0.02, "rev-vdW-DF2": 0.08, "optB88-vdW": -0.01, "HSE06-D3(BJ)": 0.03, "ωB97M-V": -0.02, "spread": "0.10 eV"}, "the_same_with_the_product_settled_to_a_lower_form_which_the_rates_do_not_use_eV": {"r²SCAN+rVV10": -0.14, "rev-vdW-DF2": -0.14, "optB88-vdW": -0.2, "HSE06-D3(BJ)": -0.17, "ωB97M-V": -0.16, "spread": "0.06 eV (43%)"}, "desorption_barrier_of_the_by_product_eV": {"r²SCAN+rVV10": 0.55, "rev-vdW-DF2": 0.53, "optB88-vdW": 0.59, "HSE06-D3(BJ)": 0.54, "ωB97M-V": 0.48, "spread": "0.11 eV (20%)"}, "vibrations": "calculated", "log10_prefactor_per_second_at_250_C": 12.2}, "other_reactions": [{"equation": "AcOH → OAc* + H*, by O–H scission, opening one of the face's Si–O bonds", "doubts": ["Its top is the highest structure on the lowest way through all that DFT's search calculated, and may be no true saddle.", "Some of these results are doubtful; see the notes after them."], "r²SCAN+rVV10": {"reaction_energy_eV": -0.92}, "notes_on_the_results": {"doubts": ["At 250 °C its product mostly falls back.", "Its top has no imaginary vibration among the atoms that were moved, so it's very flat, or needs more of the face to move."]}}]}}, "inhibitor_layers": {"TiN(100)": {"form": "a layer of C₂H₃O₂ from AcOH, held by O–Ti bonds (AcOH → C₂H₃O₂* + ½ H₂)", "molecules_in_the_cell": 10, "molecules_per_nm2": 5.6, "height_Å": 4.5, "bonds_to_the_face": {"O–Ti": {"for_each_molecule": 2.0, "mean_Å": 2.05}}, "share_of_the_face_hidden_from_above": 0.87, "widest_opening_from_above_Å": 1.7, "widest_opening_with_one_missing_Å": 4.1, "energy_of_adding_the_first_eV": {"r²SCAN+rVV10": -2.52, "rev-vdW-DF2": -2.22, "optB88-vdW": -2.38, "spread": "0.30 eV (12%)"}, "loss_by_heat": {"equation": "C₂H₃O₂* → C₂H₃O* + O*", "doubts": ["An acid's layer on a metal may also decompose by C–H scission, which wasn't searched, and so may go far sooner than this.", "Some of these results are doubtful; see the notes after them."], "reaction_energy_eV": {"r²SCAN+rVV10": 1.97, "rev-vdW-DF2": 2.08, "optB88-vdW": 1.93, "spread": "0.15 eV (8%)"}, "vibrations": "calculated and estimated", "log10_rate_of_crossing_its_top_per_molecule_per_second": {"r²SCAN+rVV10": [-13.0, -7.9, -4.5], "rev-vdW-DF2": [-13.8, -8.6, -5.1], "optB88-vdW": [-12.5, -7.6, -4.2], "spread": [1.3, 1.0, 0.9]}, "notes_on_the_results": {"doubts": ["By r²SCAN+rVV10 at 250 °C its product mostly falls back, so its rate of crossing is an upper limit on its decomposing by this path.", "In C₂H₃O₂* → C₂H₃O* + O* nothing was followed to the gas. Its products lie where the path ended, which may be far above their lowest places. So the molecule may decompose nearly as fast as it crosses that top."]}}, "loss_by_H₂": {"equation": "C₂H₃O₂* + H₂ → AcOH + H*", "doubts": ["Some of these results are doubtful; see the notes after them."], "note": "In r²SCAN+rVV10 its top is crossed far faster than this, and the rate is set by the escape of what leaves.", "reaction_energy_with_the_by_product_adsorbed_eV": {"r²SCAN+rVV10": 1.04, "rev-vdW-DF2": 1.06, "optB88-vdW": 1.09, "spread": "0.05 eV (5%)"}, "reaction_energy_with_the_by_product_in_the_gas_eV": {"r²SCAN+rVV10": 2.88, "rev-vdW-DF2": 2.73, "optB88-vdW": 2.93, "spread": "0.20 eV (7%)"}, "vibrations": "calculated", "log10_rate_per_molecule_per_second": {"r²SCAN+rVV10": [-26.1, -19.5, -15.0], "rev-vdW-DF2": [-24.4, -18.1, -13.8], "optB88-vdW": [-26.7, -20.0, -15.4], "spread": [2.3, 1.9, 1.6]}, "notes_on_the_results": {"doubts": ["Another proposed path, which might be lower, came to nothing in DFT.", "Its saddle is very loose, or another motion's."]}}}, "SiO₂": {"form": "a layer of C₂H₃O₂ from AcOH, held by O–Si bonds, in place of some of the face's OH (AcOH + OH* → C₂H₃O₂* + H₂O)", "molecules_in_the_cell": 5, "molecules_per_nm2": 3.4, "height_Å": 2.2, "bonds_to_the_face": {"O–Si": {"for_each_molecule": 1.0, "mean_Å": 1.65}}, "hydrogen_bonds": {"the face's O–H to its O": {"for_each_molecule": 0.2, "mean_Å": 1.73}}, "share_of_the_face_hidden_from_above": 0.6, "widest_opening_from_above_Å": 4.5, "widest_opening_with_one_missing_Å": 7.0, "face's_protons_left_in_the_cell": {"O–H": 1}, "energy_of_adding_the_first_eV": {"r²SCAN+rVV10": -0.14, "rev-vdW-DF2": -0.14, "optB88-vdW": -0.2, "HSE06-D3(BJ)": -0.17, "ωB97M-V": -0.16, "spread": "0.06 eV (43%)"}, "loss_by_heat": {"equation": "C₂H₃O₂* + H* → AcOH", "doubts": ["Some of these results are doubtful; see the notes after them."], "reaction_energy_with_the_by_product_in_the_gas_eV": {"r²SCAN+rVV10": 1.58, "rev-vdW-DF2": 1.35, "optB88-vdW": 1.54, "HSE06-D3(BJ)": 1.57, "ωB97M-V": 1.6, "spread": "0.25 eV (16%)"}, "vibrations": "calculated", "log10_rate_per_molecule_per_second": {"r²SCAN+rVV10": [0.2, 3.3, 5.2], "rev-vdW-DF2": [2.6, 4.8, 6.3], "optB88-vdW": [0.8, 3.9, 5.8], "HSE06-D3(BJ)": [0.0, 2.8, 4.6], "ωB97M-V": [0.0, 3.3, 5.2], "spread": [2.6, 2.0, 1.7]}, "notes_on_the_results": {"doubts": ["The step C₂H₃O₂* + H* → AcOH uses up a cell's 1 remaining acidic H, so by itself it can take at most 1 of its 5 molecules, and only thins the layer.", "The layer is crowded, in that its weakest molecule gains 0.3 eV less than a lone one in r²SCAN+rVV10. Any one molecule's loss can relieve that, so a fast loss may only thin the layer."]}}, "loss_by_H₂": {"equation": "C₂H₃O₂* + H₂ → AcOH + H*", "doubts": ["Some of these results are doubtful; see the notes after them."], "reaction_energy_with_the_by_product_in_the_gas_eV": {"r²SCAN+rVV10": 1.15, "rev-vdW-DF2": 1.04, "optB88-vdW": 1.22, "HSE06-D3(BJ)": 1.04, "ωB97M-V": 1.14, "spread": "0.18 eV (16%)"}, "vibrations": "calculated", "log10_rate_per_molecule_per_second": {"r²SCAN+rVV10": [-16.6, -12.8, -10.3], "rev-vdW-DF2": [-16.5, -12.8, -10.2], "optB88-vdW": [-17.3, -13.4, -10.8], "HSE06-D3(BJ)": [-16.8, -13.0, -10.4], "ωB97M-V": [-18.7, -14.5, -11.7], "spread": [2.2, 1.7, 1.5]}, "notes_on_the_results": {"doubts": ["The layer is crowded, in that its weakest molecule gains 0.3 eV less than a lone one in r²SCAN+rVV10. Any one molecule's loss can relieve that, so a fast loss may only thin the layer."]}}}}, "precursor_on_a_full_layer": {"TiN(100)": {"cell": "1.78 nm², with 230 atoms in the slab and its layer, 2×2 k-points and a cutoff of 540 eV", "not_searched": ["The clean face's reaction Mo(NtBu)₂(NMe₂)₂ → C₁₂H₂₉MoN₄* + H*, by C–H scission, with the H going to the face's N wasn't searched here."], "whole_molecule": {"held_by": "no bond or hydrogen bond, going by distances", "shortest_distances_Å": {"its H to an inhibitor's H": 2.29}, "height_of_its_Mo_above_the_undisturbed_layer's_highest_heavy_atom_Å": 4.3, "bader_charge_of_the_bound_molecule_e": 0.01, "binding_energy_eV": {"r²SCAN+rVV10": -0.61, "rev-vdW-DF2": -0.48, "optB88-vdW": -0.82, "spread": "0.34 eV (56%)"}, "vibrations": "estimated", "desorption": {"log10_rate_constant_per_second": {"r²SCAN+rVV10": ["at once", "at once", "at once"], "rev-vdW-DF2": ["at once", "at once", "at once"], "optB88-vdW": [11.2, 12.9, "at once"]}}}}, "SiO₂": {"note": "These take the layer as given, though r²SCAN+rVV10 doesn't show it to stay at 150 or 250 or 350 °C.", "cell": "1.45 nm², with 126 atoms in the slab and its layer, 1×1 k-points and a cutoff of 540 eV", "not_searched": ["The clean face's reaction O–H* + Mo(NtBu)₂(NMe₂)₂ → O–Mo(NtBu)(NHtBu)(NMe₂)₂* wasn't searched here."], "whole_molecule": {"held_by": "no bond or hydrogen bond, going by distances", "shortest_distances_Å": {"its N to an inhibitor's H": 2.47}, "height_of_its_Mo_above_the_undisturbed_layer's_highest_heavy_atom_Å": 2.1, "bader_charge_of_the_bound_molecule_e": 0.04, "binding_energy_eV": {"r²SCAN+rVV10": -0.88, "rev-vdW-DF2": -0.77, "optB88-vdW": -1.18, "HSE06-D3(BJ)": -0.93, "ωB97M-V": -0.97, "spread": "0.41 eV (47%)"}, "vibrations": "estimated", "desorption": {"log10_prefactor_per_second_at_250_C": 19.7, "log10_rate_constant_per_second": {"r²SCAN+rVV10": [10.6, 12.3, "at once"], "rev-vdW-DF2": [11.8, "at once", "at once"], "optB88-vdW": [7.0, 9.4, 11.1], "HSE06-D3(BJ)": [10.0, 11.9, 13.1], "ωB97M-V": [9.5, 11.4, 12.7], "spread": [4.8, null, null]}}}}}, "precursor_on_a_layer_with_one_molecule_missing": {"TiN(100)": {"cell": "1.78 nm², with 223 atoms in the slab and its layer, 2×2 k-points and a cutoff of 540 eV", "not_searched": ["The clean face's reaction Mo(NtBu)₂(NMe₂)₂ → C₁₂H₂₉MoN₄* + H*, by C–H scission, with the H going to the face's N wasn't searched here."], "whole_molecule": {"held_by": "no bond or hydrogen bond, going by distances", "shortest_distances_Å": {"its H to the face's Ti": 2.49}, "height_of_its_Mo_above_the_undisturbed_layer's_highest_heavy_atom_Å": 1.9, "bader_charge_of_the_bound_molecule_e": 0.02, "binding_energy_eV": {"r²SCAN+rVV10": -1.14, "rev-vdW-DF2": -0.94, "optB88-vdW": -1.39, "spread": "0.45 eV (39%)"}, "vibrations": "estimated", "desorption": {"log10_prefactor_per_second_at_250_C": 19.7, "log10_rate_constant_per_second": {"r²SCAN+rVV10": [7.5, 9.8, 11.4], "rev-vdW-DF2": [9.8, 11.7, 13.0], "optB88-vdW": [4.4, 7.4, 9.4], "spread": [5.4, 4.3, 3.6]}}}, "other_reactions": [{"equation": "[C₂H₃O₂]* + Mo(NtBu)₂(NMe₂)₂ → NMe₂* + [C₂H₃O₂]Mo(NtBu)₂(NMe₂)*, where the inhibitor's group is in square brackets", "doubts": ["Some of these results are doubtful; see the notes after them."], "r²SCAN+rVV10": {"reaction_energy_eV": -0.09}, "notes_on_the_results": {"doubts": ["Other bonds changed too, or an inhibitor was pushed up, and the energies include that."]}}]}, "SiO₂": {"note": "These take the layer as given, though r²SCAN+rVV10 doesn't show it to stay at 150 or 250 or 350 °C.", "cell": "1.45 nm², with 121 atoms in the slab and its layer, 1×1 k-points and a cutoff of 540 eV", "not_searched": ["The clean face's reaction O–H* + Mo(NtBu)₂(NMe₂)₂ → O–Mo(NtBu)(NHtBu)(NMe₂)₂* wasn't searched here."], "whole_molecule": {"held_by": "no bond or hydrogen bond, going by distances", "shortest_distances_Å": {"its H to the face's Si": 3.05}, "height_of_its_Mo_above_the_undisturbed_layer's_highest_heavy_atom_Å": 0.0, "bader_charge_of_the_bound_molecule_e": 0.04, "binding_energy_eV": {"r²SCAN+rVV10": -0.95, "rev-vdW-DF2": -0.81, "optB88-vdW": -1.3, "HSE06-D3(BJ)": -1.03, "ωB97M-V": -1.06, "spread": "0.49 eV (52%)"}, "vibrations": "estimated", "desorption": {"log10_prefactor_per_second_at_250_C": 19.7, "log10_rate_constant_per_second": {"r²SCAN+rVV10": [9.7, 11.6, 12.9], "rev-vdW-DF2": [11.3, 13.0, "at once"], "optB88-vdW": [5.6, 8.3, 10.1], "HSE06-D3(BJ)": [8.8, 10.9, 12.3], "ωB97M-V": [8.4, 10.6, 12.0], "spread": [5.7, 4.7, null]}}}, "other_reactions": [{"equation": "[C₂H₃O₂]* + Mo(NtBu)₂(NMe₂)₂ → NMe₂* + [C₂H₃O₂]Mo(NtBu)₂(NMe₂), where the inhibitor's group is in square brackets", "doubts": ["Some of these results are doubtful; see the notes after them."], "r²SCAN+rVV10": {"reaction_energy_with_the_by_product_in_the_gas_eV": -0.24}, "notes_on_the_results": {"doubts": ["Its saddle wasn't followed down to the reactants and the products.", "The surface without what leaves was built afresh from the undisturbed layer, which gave a lower form than the search's own. No path to that form was searched."]}}]}}, "comparison": {"about": "These are calculated steps on ideal slabs, and no forecast of whether or where a film grows, even where the methods agree. A rule that we built on such steps called 22 of 50 published cases of selective deposition rightly (44%), where always saying “no selectivity” gets 25. What follows comes from the same states as the rates above. The precursor's uptake is how often an empty site gains it for at least a second. Where the bound molecule stays that long, every collision is assumed to count, less any that a calculated saddle before that state turns back. Otherwise it's the collisions times the chance of its likeliest reaction that leaves its central atom there. It has a range where a product can fall back or carry that atom off, or where the whole molecule, if it ignored its neighbours, would fill most sites but leaves within a second, as the further step that uses that state up takes a second or no time. Where r²SCAN+rVV10 has a by-product leave within that second, its calculated exit is the further step, and gives no range. By our own criterion the inhibitor stays where a lone molecule takes the layer's form within 100 s at 100 Pa, and then can't return to the gas within a second. A form that loses an H to a metal, or an acidic one to a bare metallic nitride's N or a metal's adsorbed O (whose hop to the metal is assumed), stays instead unless it's over 0.2 eV uphill in free energy, with that H adsorbed or gone as H₂ at 0.1 Pa, and always where we lack the H's energy. The layer is then taken to be complete, unless heat removes one of its molecules, or takes one over the top of a scission on a metal (other than a β hydrogen's), within a second, which may only thin it, and the precursor then has no rate. Nor has it where a form that wouldn't last crosses such a top, or loses one of two fragments other than H, sooner than it returns to the gas. Otherwise, where no form stays the surface is taken to be clean, though a few molecules may still break there, and where only another form does, whose layer wasn't calculated, the precursor has no rate. A layer is full by our own cut-off on what a further molecule gains, and a missing molecule's site is as it was before the inhibitor came. Further bonds, cross-links and reactions of a molecule's leftover ligands are left out, and only a few sorts of loss were searched. A form that has given off a by-product is assumed not to return, though on a hydroxylated oxide it might, by taking a neighbouring OH's proton.", "the_inhibitor's_fate": {"TiN(100)": {"note": "These leave out a possible way of decomposing, which wasn't searched.", "r²SCAN+rVV10": ["stays", "stays", "stays"], "rev-vdW-DF2": ["stays", "stays", "stays"], "optB88-vdW": ["stays", "stays", "stays"]}, "SiO₂": {"r²SCAN+rVV10": ["is thinned by heat", "is thinned by heat", "is thinned by heat"], "rev-vdW-DF2": ["is thinned by heat", "is thinned by heat", "is thinned by heat"], "optB88-vdW": ["is thinned by heat", "is thinned by heat", "is thinned by heat"], "HSE06-D3(BJ)": ["stays", "is thinned by heat", "is thinned by heat"], "ωB97M-V": ["is thinned by heat", "is thinned by heat", "is thinned by heat"]}}, "log10_of_the_precursor's_uptake_on_TiN(100)_over_that_on_SiO₂": {"without the inhibitor": {"r²SCAN+rVV10": [0.0, 0.0, 0.0], "rev-vdW-DF2": [0.0, 0.0, 0.0], "optB88-vdW": [0.0, 0.0, 0.0], "spread": [0.0, 0.0, 0.0]}}, "at_250_C": {"the inhibitor": "By r²SCAN+rVV10, on TiN(100) the inhibitor stays, and on SiO₂ it is thinned by heat. On TiN(100) the layer's form lasts only if the H that it loses is carried off. On TiN(100) the layer may decompose far sooner than calculated, by a scission that wasn't searched. On SiO₂ heat removes a better-held molecule of the layer in about 10^-3 s (C₂H₃O₂* + H* → AcOH, +1.6 eV), but that uses up the acidic H, and so only thins it. What that leaves can differ from the calculated gap.", "without the inhibitor": "By r²SCAN+rVV10, on TiN(100) the precursor binds by 4.4 eV and stays, and is assumed to be taken up at every collision, which is an upper limit, as any barrier on its way in is left out. On SiO₂ the precursor is taken up by reacting (O–H* + Mo(NtBu)₂(NMe₂)₂ → O–Mo(NtBu)₂(NMe₂)* + HNMe₂), at about 10^4 s⁻¹. On SiO₂ DFT didn't search for a barrier on the way to that path's start, so the rate may be too high. Its calculated uptake is within tenfold on the two by all 3 methods. It's over 1 s⁻¹ on both by all 3 methods."}}}